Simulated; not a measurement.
{"formula": "Ba3LaFe2O9", "space_group": "P-3m1", "property": "magnetic ordering temperature, exchange couplings and magnons", "method": {"name": "r²SCAN linear response, with a classical Monte Carlo", "program": "The DFT code and UppASD 6.0.2"}, "notes": ["The spins are turned slightly, with all the electrons free to relax, and the energy is mapped on E = −Σ J e·e over pairs of unit vectors, so a positive J favours parallel spins.", "The response leaves out the U with which the crystal was relaxed.", "The Curie–Weiss temperature is much rougher than an ordering temperature, and can have the wrong sign where couplings compete.", "A coupling's neighbours are the number of such pairs that an atom of its first site has, on average.", "The remaining notes are on the crystal's structure and ground state.", "r²SCAN+U can choose the wrong magnetic order, or give one to a crystal that really has none."], "caution": "Some of these results are doubtful; see the notes after them.", "values": {"curie_temperature_K": 289, "mean_field_temperature_K": 393, "curie_weiss_temperature_K": 393, "model_keeps_the_order": true, "magnon_bandwidth_meV": 111, "mean_spins_with_what_they_induce_μB": {"Fe": 3.5}, "chief_couplings": [{"pair": "Fe–Fe", "distance_Å": 4.07, "neighbours": 3, "J_meV": 26.0}, {"pair": "Fe–Fe", "distance_Å": 5.8, "neighbours": 6, "J_meV": -0.8}, {"pair": "Fe–Fe", "distance_Å": 6.0, "neighbours": 3, "J_meV": -1.1}, {"pair": "Fe–Fe", "distance_Å": 8.35, "neighbours": 3, "J_meV": 7.0}, {"pair": "Fe–Fe", "distance_Å": 12.42, "neighbours": 6, "J_meV": 1.6}, {"pair": "Fe–Fe", "distance_Å": 12.42, "neighbours": 6, "J_meV": 0.0}]}, "structure": {"cell": {"a": 5.804, "c": 7.287}, "sites": [["Ba", "1a", 0, 0, 0], ["Ba", "2d", "1/3", "2/3", 0.3051], ["La", "1b", 0, 0, 0.5], ["Fe", "2d", "1/3", "2/3", 0.8418], ["O", "3e", 0.5, 0, 0], ["O", "6i", 0.181, 0.819, 0.6952]], "relaxed_in": "r²SCAN+U (U = 2.5 eV on Fe)", "starting_structure": "a calculated one from the Alexandria database"}, "ground_state": {"method": "r²SCAN+U", "program": "dft", "energy_above_hull_meV_per_atom": 76, "magnetic_order": "ferromagnetic"}, "notes_on_the_results": {"notes": ["An oxide or a halide without a gap is often a false metal, whose couplings can be far from the real crystal's.", "In this calculation it is a metal.", "All of one atom's couplings add up to: Fe +102 meV. The model fades them out between 12 and 24 Å, and each sum is of the faded ones, though the chief couplings are given whole.", "In the model this order is stable against every small turn, so no spiral, canting or other order lies lower.", "The magnons are from linear spin-wave theory without anisotropy, and the stiffness D of ħω = Dq² is 386 meV Å². That is an exchange stiffness A of 5.1 pJ/m. But the long waves depend too much on distant couplings for that to be given as a value. The higher magnons would be broadened by the electrons' spin flips.", "The response is on a k-mesh of 525 points, with a smearing of 0.1 eV.", "A metal's distant couplings converge slowly. In our test on 142 metals of up to 16 atoms, by the force theorem, a k-mesh 1.5 times as fine, with the couplings faded out by 36 Å, changed the mean-field temperature by a median 1%. It changed those stiffnesses and magnon speeds that we would give as values by a median 3%, and one in ten by over 14%, and it reversed the order's stability against small turns in 9 of the metals.", "The remaining notes are on the crystal's structure and ground state.", "The Fe ions lie on a symmetry axis and, by a rough count from the net moment, may have their d level partly filled, and no run started from a Jahn–Teller distortion that alternates from ion to ion. So r²SCAN+U could have missed a gap that needs such a distortion, or an order of the orbitals or charges.", "The crystal comes out as a metal with its U, which suits insulators: a U favours moments, and an order of charges or orbitals that would open a gap can be missed."]}, "run_times": {"this_property": ["r²SCAN single point (15 atoms, 100 k-points, spin-polarised, light settings): 16 s on 4 vCPUs (AMD EPYC).", "r²SCAN single point with exchange couplings (15 atoms, 525 k-points, spin-polarised): 8.7 min on 4 vCPUs (Intel Xeon).", "UppASD, classical Heisenberg Monte Carlo temperature scan with the model's ground state and spin waves (2 spins and 537 couplings per cell, supercells of some thousands of spins): 3.8 min on 2 vCPUs (AMD EPYC).", "Together these used 43 vCPU-minutes."]}}